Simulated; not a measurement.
{"formula": "Pd2HfAl", "space_group": "Fm-3m", "property": "surface energy and work function", "of": {"face": "(1 0 0)", "terminations": ["2 Pd, with HfAl at 1.60 Å beneath it as cut", "HfAl, with 2 Pd at 1.60 Å beneath it as cut"]}, "method": {"name": "r²SCAN on a slab", "program": "dft", "known_error": "In our r²SCAN tests, work functions were 0.2 eV too low on average and up to 0.7 (37 faces of 16 crystals), and five elements' mean surface energies within 21% of measurement; compounds' are untested."}, "notes": ["The surface stress is rough: in our test on one face of a metal, it went from 0.8 to 1.9 N/m with the mesh and the thickness.", "The cut breaks 19.6 Pd–Al (2.77 Å), 19.6 Pd–Hf (2.77 Å), 9.8 Hf–Al (3.19 Å) and 9.8 Pd–Pd (3.19 Å) bonds per nm², for the two new faces together.", "The slab's two sides differ, so its energy and stress are their means, and any pair of numbers is in the order of the terminations.", "The slab is bare and stoichiometric. A learned potential (PET-OMat) chose its cut and starting positions, from which r²SCAN relaxed it, with its middle held. A reconstruction may have been missed, and no other thickness was tried.", "The values leave out spin–orbit coupling."], "structure": {"cell": {"a": 6.386}, "sites": [["Pd", "8c", 0.25, 0.25, 0.25], ["Hf", "4a", 0, 0, 0], ["Al", "4b", 0.5, 0.5, 0.5]], "relaxed_in": "r²SCAN", "starting_structure": "a calculated one from the Materials Project", "slab": {"atoms": 20, "thickness_A": 16.0, "surface_cell": {"a": 4.52, "b": 4.52, "gamma": 90.0}}}, "values": {"mean_surface_energy_J_per_m2": 2.01, "work_function_eV": [4.53, 3.89], "mean_tensile_surface_stress_averaged_over_directions_N_per_m": 2.9, "outer_atoms_move_out_from_slab_middle_A": [{"Pd": -0.15}, {"Hf": -0.02, "Al": -0.09}]}, "ground_state": {"method": "r²SCAN", "program": "dft", "energy_above_hull_meV_per_atom": 0, "magnetic_order": "none"}, "notes_on_the_results": {"notes": ["Another cut of this face gives 2.01 J/m²."]}, "run_times": {"this_property": ["The learned potential PET-OMat, first guess at the structure, which DFT may not use (4 atoms): 17 s on 4 vCPUs (Intel Xeon).", "The learned potential PET-OMat, screening and relaxations of candidate slabs, 3 runs (at most 112 atoms): from 33 s (1 face) to 99 s (8 faces) on 16 vCPUs, summing to 2.9 min.", "r²SCAN relaxation in a fixed cell, 5 runs (cell with vacuum): from 17 s (16 atoms, 64 k-points, 6 steps) to 49 s (32 atoms, 40 k-points, 6 steps) on 16 vCPUs (AMD EPYC), summing to 2.5 min.", "r²SCAN single point, 4 runs (cell with vacuum): from 23 s (20 atoms, 144 k-points) to 40 s (32 atoms, 84 k-points) on 16 vCPUs (AMD EPYC), summing to 2.0 min.", "r²SCAN single point, 5 runs: from 26 s (4 atoms, 2,592 k-points) to 85 s (8 atoms, 1,512 k-points) on 4 vCPUs (AMD EPYC), summing to 3.8 min.", "Together these used 2.3 vCPU-hours.", "These runs were for 5 cuts of its faces together."]}}